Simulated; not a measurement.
{"material": "amorphous SiO₂/largely crystalline HfO₂ with an oxide layer of 50% La and 50% Ta", "family": "dipole layers between amorphous silica and largely crystalline hafnia", "design": {"dopant": "La", "codopant": "Ta", "share": 50}, "added_cations_1e14_per_cm2": {"La": 3.63, "Ta": 3.63}, "method": "Learned potentials made this structure. NEP89 quenched the two films, and PET-MAD relaxed them, and then, with every mass set to 25 u, melted the middle of the stack at 5000 K, held it at 3200 K for 4.5 ps, cooled it to 1400 K in 9 ps and then to 100 K, and relaxed it. r²SCAN at 500 eV (PAW, Γ point, dipole correction) then relaxed it for up to 12 steps, towards 0.12 eV/Å. Atoms tagged 0 stayed where the potentials put them, and those tagged 2 moved as one body. The undoped stacks' and crystalline oxides' values were calculated beforehand in the DFT code, with the same PAW files. A threshold shift is the vacuum step of a blank, which is the same stack with a layer of HfO₂, less this stack's.", "check_against_measurements": "This method missed its check: for six elements, differences between mean shifts were 0.32 V off, where 0.25 was allowed and predicting no change gives 0.44. That supports a large change's direction, and not its size. The other quantities are unchecked.", "limits": "There is no silicon channel, gate metal or fixed charge, and the layer was put at the interface by hand. The potentials have no explicit long-range electrostatics. PET-MAD's energies favour large dipoles more than r²SCAN's do, so it probably exaggerates differences between layers. The slab's free faces can set its gap. The melt's height is fixed by an assumed volume for each oxide, which the added thickness mostly repeats.", "note": "This is one small glass. Its step scatters from glass to glass by 0.6 to 1.2 V, depending on the layer, so only the mean of many is a prediction. A state's shares are as the DFT code divides it among the atoms, and another division would give other shares.", "zero_of_the_shifts": "The blank only adds HfO₂ to HfO₂, which should shift nothing, yet its vacuum step lies 0.26 ± 0.05 V from that of the stack with no layer, for an unknown cause. So the zero of these shifts is unsure by about that much, and those from the blank were mostly more negative than the measured ones.", "threshold_shift_of_all_cells_V": {"mean": -0.384, "standard_error": 0.066, "cells": 128, "mean_from_the_stack_with_no_layer": -0.119}, "r2SCAN": {"vacuum_step_hafnia_less_silica_eV": -1.372, "slab_gap_eV": 4.303, "highest_filled_state_shares": {"O": 0.94, "Si": 0.01, "Hf": 0.0, "La": 0.05, "Ta": 0.0}, "lowest_empty_state_shares": {"O": 0.43, "Si": 0.0, "Hf": 0.34, "La": 0.02, "Ta": 0.2}, "threshold_shift_V": 0.202, "largest_force_left_eV_per_angstrom": 0.095, "dopants": {"La": {"effective_coordination_number": 4.9, "oxygen_bond_angstrom": 2.389, "share_of_its_oxygens_on_Si": 0.29, "share_of_its_oxygens_on_Hf": 0.29}, "Ta": {"effective_coordination_number": 4.6, "oxygen_bond_angstrom": 1.916, "share_of_its_oxygens_on_Si": 0.22, "share_of_its_oxygens_on_Hf": 0.39}}, "Si_O_Si_bridges": 44, "oxygens_on_one_Si": 8, "O_O_bonds": 0}, "structure_from_the_learned_potentials": {"cell_angstrom": [10.5, 10.5, 30.0], "elements": "O O O O O Si Si O O O O O O O Si O O Si O O O Si Si Si Si O O Si O O O Si O Si O O O O O O O Si O O O Si O Si O O Si Si O O Si O Si O O Si Si O O O Si O Si O O Si O Si Hf Hf Hf Hf Hf O O O O Hf O O Hf O Hf Hf Hf O O O O Hf O Hf O O O O O O O O O O O O O O O Hf Hf O Hf O Hf O O O Hf O Hf O O O O Hf O Hf O Hf Hf Hf O O O O O O O O O Hf O O O La O O Ta O Ta O La O O O O O Ta La O O O O La Ta", "tags": "111011110011111000011110100010110000011011011000010000010010110001100001212121212122212122111222111222212211211212212212111122111111212212212211111111111111111111111111", "positions_angstrom": [[8.924, 10.4, 14.647], [2.278, 7.818, 10.667], [2.129, 4.533, 10.227], [6.349, 4.383, 5.939], [6.913, 8.992, 9.441], [3.132, 7.192, 11.882], [1.772, 4.514, 11.831], [4.56, 6.729, 11.244], [3.03, 7.819, 6.291], [0.044, 4.913, 8.669], [10.433, 0.221, 10.211], [8.125, 3.394, 12.307], [6.324, 9.094, 14.153], [6.557, 5.249, 11.862], [9.931, 9.144, 14.193], [4.617, 9.996, 6.46], [5.6, 1.878, 5.945], [1.66, 4.864, 8.726], [2.139, 3.711, 7.693], [2.218, 5.968, 12.416], [7.162, 7.678, 11.621], [6.544, 3.59, 11.803], [2.481, 9.003, 9.602], [7.954, 4.515, 6.203], [6.121, 6.54, 11.003], [3.749, 8.804, 8.64], [10.024, 2.492, 7.625], [2.183, 3.877, 6.072], [6.405, 3.095, 10.242], [4.959, 3.397, 8.018], [0.092, 9.742, 12.795], [9.536, 3.153, 11.539], [3.728, 3.622, 5.642], [8.817, 10.15, 6.339], [9.662, 0.844, 5.608], [1.021, 2.878, 5.477], [1.15, 9.013, 8.638], [9.971, 1.734, 12.216], [6.434, 6.409, 9.433], [2.187, 6.271, 8.13], [5.297, 0.756, 14.811], [3.898, 0.536, 11.32], [5.723, 0.973, 8.418], [9.341, 8.45, 10.041], [2.706, 10.345, 10.455], [6.803, 7.678, 8.49], [1.872, 5.429, 5.664], [10.202, 9.527, 9.122], [5.679, 7.827, 7.321], [3.412, 0.747, 12.893], [5.149, 3.364, 6.391], [10.038, 2.383, 5.997], [9.385, 9.998, 7.84], [8.171, 4.303, 7.818], [5.798, 0.552, 6.836], [4.246, 1.831, 10.372], [9.48, 3.697, 8.567], [8.848, 3.365, 5.457], [8.263, 10.19, 11.602], [4.233, 8.568, 7.126], [7.899, 8.863, 10.74], [9.22, 3.042, 9.989], [7.244, 10.468, 6.456], [8.555, 5.945, 5.686], [9.135, 7.288, 6.406], [2.467, 3.407, 12.693], [5.322, 2.336, 9.255], [8.223, 7.359, 7.765], [0.26, 7.228, 6.584], [1.817, 6.752, 6.619], [8.934, 8.699, 5.604], [9.847, 0.183, 11.723], [0.967, 1.373, 24.107], [5.257, 4.881, 20.412], [3.562, 3.124, 23.022], [10.371, 8.381, 20.307], [8.81, 6.624, 22.999], [3.055, 6.742, 17.056], [2.445, 4.872, 22.726], [6.359, 6.554, 20.724], [7.69, 4.874, 22.714], [2.785, 3.177, 19.059], [4.932, 3.128, 24.495], [7.374, 10.118, 24.532], [6.226, 1.372, 24.118], [6.334, 10.107, 20.627], [3.562, 6.625, 23.019], [7.63, 10.025, 18.995], [8.808, 10.123, 22.998], [2.119, 3.121, 24.543], [8.986, 8.308, 18.848], [9.015, 6.667, 20.873], [1.889, 10.477, 17.304], [6.227, 4.873, 24.115], [10.177, 3.123, 24.474], [0.971, 4.871, 24.109], [9.002, 10.051, 20.852], [3.716, 8.483, 19.005], [9.45, 3.109, 20.762], [4.972, 1.38, 22.537], [4.972, 8.374, 22.535], [7.376, 6.624, 24.53], [2.117, 6.624, 24.536], [3.781, 6.62, 20.829], [7.691, 8.373, 22.711], [10.219, 1.377, 22.517], [3.792, 3.217, 20.85], [1.266, 1.816, 19.19], [10.22, 8.377, 22.519], [0.608, 8.823, 15.28], [3.833, 10.138, 20.93], [6.228, 8.371, 24.114], [7.716, 6.702, 19.208], [7.375, 3.125, 24.532], [0.971, 8.374, 24.106], [1.417, 4.672, 19.278], [3.56, 10.127, 23.018], [4.931, 10.127, 24.49], [3.915, 4.962, 18.787], [2.116, 10.124, 24.539], [2.59, 10.183, 19.29], [1.008, 6.72, 20.595], [5.339, 1.41, 20.359], [6.353, 3.244, 20.305], [10.178, 6.625, 24.473], [4.931, 6.625, 24.495], [1.033, 10.079, 20.518], [5.169, 8.396, 20.444], [6.438, 8.267, 18.873], [2.497, 6.638, 19.211], [7.522, 1.9, 15.835], [10.243, 4.989, 20.367], [8.808, 3.124, 22.999], [10.191, 1.228, 20.36], [2.444, 1.376, 22.724], [10.219, 4.872, 22.521], [6.313, 5.36, 18.326], [2.446, 8.377, 22.726], [4.97, 4.878, 22.536], [7.248, 9.807, 16.938], [10.175, 10.129, 24.472], [7.69, 1.373, 22.72], [6.513, 1.225, 18.714], [2.124, 8.603, 16.464], [0.11, 4.283, 11.949], [2.578, 2.919, 17.021], [5.893, 6.932, 16.027], [9.309, 2.898, 14.688], [9.089, 7.821, 13.965], [3.554, 9.298, 15.356], [1.134, 1.761, 16.819], [5.099, 10.015, 11.754], [4.569, 9.706, 13.73], [9.11, 0.98, 18.729], [7.848, 3.028, 18.072], [10.064, 2.757, 16.969], [8.379, 4.768, 15.178], [1.122, 1.736, 15.024], [3.513, 8.181, 13.075], [4.76, 4.399, 15.866], [4.861, 5.798, 16.975], [3.805, 2.675, 14.34], [5.572, 3.036, 12.894], [1.306, 8.255, 18.556], [3.826, 1.342, 19.001], [8.977, 5.102, 18.836], [7.368, 6.494, 14.238], [7.102, 0.115, 15.347]]}, "structure_after_r2SCAN": {"cell_angstrom": [10.5, 10.5, 30.0], "elements": "O O O O O Si Si O O O O O O O Si O O Si O O O Si Si Si Si O O Si O O O Si O Si O O O O O O O Si O O O Si O Si O O Si Si O O Si O Si O O Si Si O O O Si O Si O O Si O Si Hf Hf Hf Hf Hf O O O O Hf O O Hf O Hf Hf Hf O O O O Hf O Hf O O O O O O O O O O O O O O O Hf Hf O Hf O Hf O O O Hf O Hf O O O O Hf O Hf O Hf Hf Hf O O O O O O O O O Hf O O O La O O Ta O Ta O La O O O O O Ta La O O O O La Ta", "tags": "111011110011111000011110100010110000011011011000010000010010110001100001212121212122212122111222111222212211211212212212111122111111212212212211111111111111111111111111", "positions_angstrom": [[8.878, 10.527, 14.542], [2.322, 7.848, 10.672], [2.119, 4.559, 10.231], [6.349, 4.383, 5.939], [6.91, 9.006, 9.417], [3.139, 7.214, 11.904], [1.734, 4.567, 11.824], [4.563, 6.678, 11.312], [3.03, 7.819, 6.291], [0.044, 4.913, 8.669], [10.425, 0.243, 10.181], [8.111, 3.361, 12.283], [6.29, 9.244, 14.096], [6.62, 5.263, 11.832], [9.869, 9.248, 14.155], [4.617, 9.996, 6.46], [5.6, 1.878, 5.945], [1.66, 4.864, 8.726], [2.139, 3.711, 7.693], [2.169, 6.021, 12.416], [7.13, 7.72, 11.608], [6.543, 3.611, 11.775], [2.481, 9.024, 9.595], [7.954, 4.515, 6.203], [6.12, 6.548, 11.004], [3.749, 8.804, 8.64], [10.024, 2.492, 7.625], [2.183, 3.877, 6.072], [6.404, 3.088, 10.227], [4.959, 3.397, 8.018], [0.065, 9.75, 12.744], [9.531, 3.157, 11.517], [3.728, 3.622, 5.642], [8.817, 10.15, 6.339], [9.662, 0.844, 5.608], [1.021, 2.878, 5.477], [1.15, 9.013, 8.638], [9.997, 1.758, 12.191], [6.404, 6.422, 9.431], [2.187, 6.271, 8.13], [5.237, 0.88, 14.766], [3.841, 0.602, 11.28], [5.723, 0.973, 8.418], [9.333, 8.463, 10.051], [2.664, 10.393, 10.412], [6.803, 7.678, 8.49], [1.872, 5.429, 5.664], [10.202, 9.527, 9.122], [5.679, 7.827, 7.321], [3.352, 0.822, 12.848], [5.149, 3.364, 6.391], [10.038, 2.383, 5.997], [9.385, 9.998, 7.84], [8.171, 4.303, 7.818], [5.798, 0.552, 6.836], [4.195, 1.885, 10.327], [9.48, 3.697, 8.567], [8.848, 3.365, 5.457], [8.241, 10.245, 11.555], [4.233, 8.568, 7.126], [7.885, 8.896, 10.723], [9.206, 3.033, 9.978], [7.244, 10.468, 6.456], [8.555, 5.945, 5.686], [9.135, 7.288, 6.406], [2.42, 3.459, 12.687], [5.315, 2.341, 9.243], [8.223, 7.359, 7.765], [0.26, 7.228, 6.584], [1.817, 6.752, 6.619], [8.934, 8.699, 5.604], [9.833, 0.214, 11.687], [0.904, 1.667, 24.008], [5.189, 5.163, 20.322], [3.498, 3.418, 22.923], [10.29, 8.664, 20.2], [8.746, 6.917, 22.899], [2.956, 6.973, 16.989], [2.382, 5.166, 22.627], [6.281, 6.842, 20.627], [7.627, 5.168, 22.615], [2.71, 3.465, 18.972], [4.869, 3.422, 24.396], [7.311, 10.412, 24.433], [6.163, 1.666, 24.019], [6.253, 10.404, 20.528], [3.499, 6.919, 22.92], [7.558, 10.319, 18.903], [8.744, 10.417, 22.898], [2.055, 3.415, 24.444], [8.902, 8.587, 18.75], [8.925, 6.956, 20.767], [1.814, 10.733, 17.236], [6.164, 5.167, 24.016], [10.113, 3.417, 24.374], [0.908, 5.165, 24.009], [8.921, 10.342, 20.75], [3.619, 8.783, 18.894], [9.38, 3.398, 20.665], [4.908, 1.674, 22.437], [4.909, 8.668, 22.436], [7.312, 6.917, 24.43], [2.054, 6.918, 24.436], [3.703, 6.914, 20.728], [7.628, 8.667, 22.612], [10.155, 1.671, 22.418], [3.715, 3.51, 20.76], [1.199, 2.107, 19.102], [10.156, 8.671, 22.42], [0.52, 8.993, 15.274], [3.76, 10.432, 20.836], [6.165, 8.665, 24.014], [7.626, 6.988, 19.102], [7.312, 3.418, 24.432], [0.907, 8.668, 24.007], [1.329, 4.949, 19.203], [3.497, 10.42, 22.919], [4.868, 10.42, 24.391], [3.829, 5.235, 18.7], [2.053, 10.418, 24.44], [2.521, 10.486, 19.216], [0.918, 6.995, 20.527], [5.275, 1.704, 20.258], [6.277, 3.532, 20.221], [10.114, 6.918, 24.374], [4.868, 6.919, 24.396], [0.945, 10.368, 20.412], [5.083, 8.687, 20.335], [6.35, 8.559, 18.791], [2.393, 6.897, 19.148], [7.493, 2.08, 15.7], [10.143, 5.276, 20.264], [8.745, 3.418, 22.9], [10.107, 1.516, 20.253], [2.38, 1.67, 22.624], [10.156, 5.166, 22.422], [6.214, 5.613, 18.249], [2.383, 8.671, 22.626], [4.906, 5.172, 22.436], [7.211, 10.028, 16.861], [10.112, 10.423, 24.373], [7.627, 1.667, 22.621], [6.45, 1.524, 18.61], [2.046, 8.83, 16.434], [0.068, 4.325, 11.934], [2.522, 3.188, 16.944], [5.818, 7.205, 16.033], [9.282, 3.105, 14.606], [9.037, 7.912, 13.975], [3.464, 9.472, 15.299], [1.082, 2.014, 16.76], [5.043, 10.085, 11.706], [4.512, 9.815, 13.684], [9.053, 1.256, 18.619], [7.767, 3.336, 17.896], [10.003, 3.004, 16.871], [8.238, 4.911, 15.197], [1.098, 1.966, 14.965], [3.545, 8.202, 13.091], [4.707, 4.67, 15.741], [4.754, 6.037, 16.902], [3.782, 2.801, 14.322], [5.534, 3.087, 12.846], [1.201, 8.502, 18.495], [3.76, 1.633, 18.906], [8.892, 5.394, 18.725], [7.258, 6.657, 14.25], [7.066, 0.285, 15.253]]}, "run_times": ["melt and quench of 2 cells with the learned potential PET-MAD, 64 runs (168 atoms): 2,310 to 6,753 s each on 4 vCPUs (AMD EPYC, Intel Xeon).", "r²SCAN relaxation, 128 runs (168 atoms): 128 to 709 s each on 16 vCPUs (AMD EPYC, Intel Xeon).", "HSE06 single point, 4 runs (168 atoms): 451 to 754 s each on 16 vCPUs (AMD EPYC)."]}